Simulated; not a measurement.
{"series": "Permittivity and gap: perovskite SrTiO₃ with 1 M for Ti and 1 F for O in 8 formula units, in the lowest arrangement found, stress-free", "what_changes": "M", "about": "These values are gathered from the members' own records, and the series may have further members that aren't given here. A pair of members is compared in the methods that have both. The methods disagree on it if two put it in opposite orders, each by more than any stated margin, and it's otherwise too close to tell if one is within that margin. Signs are counted likewise. A percentage is null where the mean size is within the margin. Agreement between methods doesn't show that they're right.", "quantities": [{"quantity": "1000 over the mean static permittivity", "methods_and_checks": ["DFT in VASP at 0 K, in small ordered cells, from structures that the learned potential PET-MAD proposed. Each functional has its own relaxations. A ferroelectric cell's permittivity is that of one frozen domain. So a dopant or strain that makes it more polar can lower it here, and yet raise it at room temperature, by bringing the Curie point nearer. No such permittivity has a check against measurements. Of the checks against measurements that bear on such cells, r²SCAN+rVV10 passed 2 and missed 3, as the members' records say. It missed the check of changes with doping and alloying. A doped cell is one arrangement in one shape of cell, either of which can decide the sign of a change. Undoped SrTiO₃ is slightly ferroelectric here in r²SCAN+rVV10 and PBEsol, but not in the LDA, so a change that undoes this can raise its permittivity. The real crystal isn't polar even when cold, because of its ions' quantum motion, which is left out here."], "members": [{"member": "Al", "note": "By formal charges, its ions' shifts give a polarisation in µC/cm² of 8.4 in r²SCAN+rVV10, 11 in PBEsol and 7 in the LDA. Its own record lists a doubt.", "r²SCAN+rVV10": 5.2, "PBEsol": 4.9, "LDA": 6.6}, {"member": "Ga", "note": "By formal charges, its ions' shifts give a polarisation in µC/cm² of 9.2 in r²SCAN+rVV10, 11.2 in PBEsol and 6 in the LDA. Its own record lists a doubt.", "r²SCAN+rVV10": 5.0, "PBEsol": 4.3, "LDA": 5.9}, {"member": "In", "note": "By formal charges, its ions' shifts give a polarisation in µC/cm² of 12.2 in r²SCAN+rVV10, 15.2 in PBEsol and 9.8 in the LDA. Its own record lists a doubt.", "r²SCAN+rVV10": 8.7, "PBEsol": 10.9, "LDA": 8.2}, {"member": "Sc", "note": "By formal charges, its ions' shifts give a polarisation in µC/cm² of 11.5 in r²SCAN+rVV10, 13.3 in PBEsol and 7.8 in the LDA. Its own record lists a doubt.", "r²SCAN+rVV10": 4.1, "PBEsol": 3.8, "LDA": 3.4}, {"member": "Y", "note": "By formal charges, its ions' shifts give a polarisation in µC/cm² of 19.2 in r²SCAN+rVV10, 21.5 in PBEsol and 18.3 in the LDA. Its own record lists a doubt.", "r²SCAN+rVV10": 16.4, "PBEsol": 17.6, "LDA": 15.9}], "agreement": {"margin": 0.4, "all methods": {"on_each_member's_sign": {"agree": 5, "disagree": 0}, "on_each_pair's_order": {"agree": 9, "disagree": 0, "too_close_to_tell": 1}}, "PBEsol against r²SCAN+rVV10": {"on_each_member's_sign": {"agree": 5, "disagree": 0}, "on_each_pair's_order": {"agree": 9, "disagree": 0, "too_close_to_tell": 1}, "mean_difference": 0.42, "mean_absolute_difference_as_percent_of_the_mean_size": 11.9, "mean_absolute_difference_in_changes_between_members_as_percent_of_their_mean_size": 25.8}, "LDA against r²SCAN+rVV10": {"on_each_member's_sign": {"agree": 5, "disagree": 0}, "on_each_pair's_order": {"agree": 9, "disagree": 0, "too_close_to_tell": 1}, "mean_difference": 0.12, "mean_absolute_difference_as_percent_of_the_mean_size": 10.2, "mean_absolute_difference_in_changes_between_members_as_percent_of_their_mean_size": 19.8}}}, {"quantity": "the permittivity between fields of ±1 MV/cm along the most polarisable axis", "methods_and_checks": ["DFT in VASP at 0 K, in small ordered cells, from structures that the learned potential PET-MAD proposed. Each functional has its own relaxations. Of the checks against measurements that bear on such cells, r²SCAN+rVV10 passed none and missed 1, as the members' records say. A doped cell is one arrangement in one shape of cell, either of which can decide the sign of a change."], "members": [{"member": "Al", "note": "Its own record lists a doubt.", "r²SCAN+rVV10": 131.0, "PBEsol": 142.0, "LDA": 114.0}, {"member": "Ga", "note": "Its own record lists a doubt.", "r²SCAN+rVV10": 143.0, "PBEsol": 156.0, "LDA": 117.0}, {"member": "In", "note": "The field switches it in every functional. Its own record lists a doubt.", "r²SCAN+rVV10": 194.0, "PBEsol": 207.0, "LDA": 179.0}, {"member": "Sc", "note": "The field switches it in r²SCAN+rVV10 and PBEsol. Its own record lists a doubt.", "r²SCAN+rVV10": 185.0, "PBEsol": 198.0, "LDA": 165.0}, {"member": "Y", "note": "The field switches it in r²SCAN+rVV10. Its own record lists a doubt.", "r²SCAN+rVV10": 199.0, "PBEsol": 199.0, "LDA": 170.0}], "agreement": {"margin": 5.4, "all methods": {"on_each_member's_sign": {"agree": 5, "disagree": 0}, "on_each_pair's_order": {"agree": 7, "disagree": 0, "too_close_to_tell": 3}}, "PBEsol against r²SCAN+rVV10": {"on_each_member's_sign": {"agree": 5, "disagree": 0}, "on_each_pair's_order": {"agree": 8, "disagree": 0, "too_close_to_tell": 2}, "mean_difference": 10.0, "mean_absolute_difference_as_percent_of_the_mean_size": 5.9, "mean_absolute_difference_in_changes_between_members_as_percent_of_their_mean_size": 15.0}, "LDA against r²SCAN+rVV10": {"on_each_member's_sign": {"agree": 5, "disagree": 0}, "on_each_pair's_order": {"agree": 7, "disagree": 0, "too_close_to_tell": 3}, "mean_difference": -21.4, "mean_absolute_difference_as_percent_of_the_mean_size": 12.6, "mean_absolute_difference_in_changes_between_members_as_percent_of_their_mean_size": 19.8}}}, {"quantity": "the gap, in eV", "methods_and_checks": ["DFT in VASP at 0 K, in small ordered cells, from structures that the learned potential PET-MAD proposed. Each functional has its own relaxations, but for the hybrids and any G₀W₀, which are on the r²SCAN+rVV10 structures. Of the checks against measurements that bear on such cells, HSE06 passed 1 and missed none, as the members' records say. A doped cell is one arrangement in one shape of cell, either of which can decide the sign of a change."], "members": [{"member": "Al", "note": "Its own record lists a doubt.", "r²SCAN+rVV10": 2.18, "PBEsol": 1.83, "LDA": 1.83, "HSE06": 3.31, "dielectric-dependent hybrid": 3.37}, {"member": "Ga", "note": "Its own record lists a doubt.", "r²SCAN+rVV10": 2.27, "PBEsol": 1.91, "LDA": 1.91, "HSE06": 3.4, "dielectric-dependent hybrid": 3.45}, {"member": "In", "note": "Its own record lists a doubt.", "r²SCAN+rVV10": 2.48, "PBEsol": 2.17, "LDA": 2.04, "HSE06": 3.62, "dielectric-dependent hybrid": 3.73}, {"member": "Sc", "note": "Its own record lists a doubt.", "r²SCAN+rVV10": 2.34, "PBEsol": 1.98, "LDA": 1.9, "HSE06": 3.46, "dielectric-dependent hybrid": 3.52}, {"member": "Y", "note": "Its own record lists a doubt.", "r²SCAN+rVV10": 2.64, "PBEsol": 2.31, "LDA": 2.2, "HSE06": 3.79, "dielectric-dependent hybrid": 3.95}], "agreement": {"margin": 0.02, "all methods": {"on_each_member's_sign": {"agree": 5, "disagree": 0}, "on_each_pair's_order": {"agree": 9, "disagree": 0, "too_close_to_tell": 1}}, "PBEsol against r²SCAN+rVV10": {"on_each_member's_sign": {"agree": 5, "disagree": 0}, "on_each_pair's_order": {"agree": 10, "disagree": 0}, "mean_difference": -0.342, "mean_absolute_difference_as_percent_of_the_mean_size": 14.4, "mean_absolute_difference_in_changes_between_members_as_percent_of_their_mean_size": 11.5}, "LDA against r²SCAN+rVV10": {"on_each_member's_sign": {"agree": 5, "disagree": 0}, "on_each_pair's_order": {"agree": 9, "disagree": 0, "too_close_to_tell": 1}, "mean_difference": -0.406, "mean_absolute_difference_as_percent_of_the_mean_size": 17.0, "mean_absolute_difference_in_changes_between_members_as_percent_of_their_mean_size": 23.0}, "HSE06 against r²SCAN+rVV10": {"on_each_member's_sign": {"agree": 5, "disagree": 0}, "on_each_pair's_order": {"agree": 10, "disagree": 0}, "mean_difference": 1.13, "mean_absolute_difference_as_percent_of_the_mean_size": 47.6, "mean_absolute_difference_in_changes_between_members_as_percent_of_their_mean_size": 6.2}, "dielectric-dependent hybrid against r²SCAN+rVV10": {"on_each_member's_sign": {"agree": 5, "disagree": 0}, "on_each_pair's_order": {"agree": 10, "disagree": 0}, "mean_difference": 1.22, "mean_absolute_difference_as_percent_of_the_mean_size": 51.3, "mean_absolute_difference_in_changes_between_members_as_percent_of_their_mean_size": 29.2}}}]}